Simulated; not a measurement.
{"formula": "HfNCl", "space_group": "R-3m", "property": "dielectric response", "method": {"name": "r²SCAN perturbation theory for the field, and r²SCAN+rVV10 finite displacements for the vibrations, at 0 K", "program": "dft", "known_error": "In our tests against measurements, in r²SCAN, electronic permittivities under 5, in transition metals' compounds, were typically 10% off (4 crystals), and static ones under 20 were 4% off (85, mostly measured at room temperature)."}, "notes": ["The indices and the reflectance, at normal incidence, hold well below the gap and above the vibrations, and the polarisability is by Clausius and Mossotti's relation. A single permittivity is a mean over directions, and the single index and the reflectance follow from the mean electronic permittivity. The principal indices are listed lowest first, and the birefringence is their spread.", "Tensors have x along a and y in the plane of a and b, and a Born tensor is that of the atom at its site's listed position, with a row for each direction of the field.", "The listed frequencies are harmonic, at Γ and transverse, with each degenerate set given once. Stability away from Γ wasn't calculated.", "The values leave out spin–orbit coupling.", "The remaining notes are on the crystal's structure and ground state.", "The gap in r²SCAN+rVV10 is typically 20 to 30% too narrow, by our tests."], "values": {"static_permittivity": 10.4, "electronic_permittivity": 4.85, "ionic_permittivity": 5.52, "refractive_index": 2.2, "principal_refractive_indices": [1.974, 2.309, 2.309], "birefringence": 0.335, "reflectance_below_the_gap": 0.141, "electronic_polarisability_Å3_per_formula_unit": 6.81, "static_permittivity_tensor": [[12.9, 0, 0], [0, 12.9, 0], [0, 0, 5.23]], "electronic_permittivity_tensor": [[5.33, 0, 0], [0, 5.33, 0], [0, 0, 3.9]], "born_charges_e": [{"site": "Hf", "mean": 4.18, "tensor": [[4.95, 0, 0], [0, 4.95, 0], [0, 0, 2.66]]}, {"site": "N", "mean": -3.0, "tensor": [[-3.66, 0, 0], [0, -3.66, 0], [0, 0, -1.67]]}, {"site": "Cl", "mean": -1.18, "tensor": [[-1.28, 0, 0], [0, -1.28, 0], [0, 0, -0.99]]}], "infrared_active_frequencies_cm-1": [150, 251, 549, 620], "permittivity_that_each_adds": [2.84, 0.26, 2.23, 0.18], "other_optical_frequencies_cm-1": [109, 155, 162, 289, 615, 635], "highest_polar_longitudinal_frequency_cm-1": 706}, "measured": ["Measured: highest zone-centre phonon 633 cm⁻¹ (Raman spectroscopy)."], "structure": {"cell": {"a": 3.565, "c": 27.67}, "sites": [["Hf", "6c", 0, 0, 0.1196], ["N", "6c", 0, 0, 0.1976], ["Cl", "6c", 0, 0, 0.3878]], "relaxed_in": "r²SCAN+rVV10", "starting_structure": "a calculated one from the Materials Project"}, "ground_state": {"method": "r²SCAN+rVV10", "program": "dft", "energy_above_hull_meV_per_atom": 0, "magnetic_order": "none"}, "notes_on_the_results": {"notes": ["Of the 5.52 that the ions add to the mean permittivity, 2.84 comes from the vibration at 150 cm⁻¹ (kinetic energy 84% Cl and 16% Hf) and 2.23 from that at 549 cm⁻¹ (94% N). The polar vibrations' mean frequency, weighted by what each adds and taken over inverse squares, is 199 cm⁻¹.", "The lowest optical vibration's kinetic energy is 72% Hf and 26% Cl, and the highest one's 98% N.", "The structure's symmetry forbids piezoelectricity."]}, "run_times": {"this_property": ["r²SCAN+rVV10 finite-difference Γ-point phonons with their ground state (6 atoms, 169 k-points): 19 s on 16 vCPUs (Intel Xeon).", "r²SCAN DFPT permittivity and Born charges with their ground state (6 atoms, 169 k-points, further k-points of its own for the field's response): 24 s on 4 vCPUs (AMD EPYC).", "Together these used 6.7 vCPU-minutes."]}}